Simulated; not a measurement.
{"formula": "RbGd(SO4)2·H2O", "space_group": "P2_1/c", "property": "Mössbauer parameters", "of": {"nucleus": "155Gd"}, "method": {"name": "r²SCAN", "program": "dft", "known_error": "In our tests its isomer shifts missed 17 measured ones by 0.02 mm/s on average, of a range of 0.7."}, "notes": ["The parameters are for atoms at rest. Velocities are for the γ ray of 86.5 keV. The coupling is eQVzz, for the ground level's tabulated quadrupole moment Q of +1270 mb (Stone, IAEA, INDC(NDS)-0833, 2021).", "The isomer shift is against a source in SmPd₃, from the density at the nucleus by a straight line that is fitted to the measured shifts of 17 sites. Thirteen of those sites are in closely related silicides, and none is in an oxide. In our tests on three metals, Vzz was 0.4 to 1.6 times the measured one.", "Spin–orbit coupling is left out, which can move the gradients at and beside Gd. In our tests it moved some heavy elements' by next to nothing, and Bi's in Bi₂Se₃ by over half.", "The gradients are those of the magnetic state, whose order, uneven filling of the orbitals or slight distortion can give a site a gradient or an asymmetry that the structure's symmetry forbids.", "Where the asymmetry is near 1, the signs and Vzz's axis say little.", "The remaining notes are on the crystal's structure and ground state.", "The gap in r²SCAN is typically 20 to 30% too narrow, by our tests.", "r²SCAN can choose the wrong magnetic order, or give one to a crystal that really has none."], "caution": "The crystal's structure or ground state is in some doubt; see the notes after the results.", "structure": {"cell": {"a": 10.299, "b": 8.336, "c": 10.473, "beta": 119.42}, "sites": [["Rb", "4e", 0.2073, 0.1591, 0.1797], ["Gd", "4e", 0.255, 0.64, 0.039], ["H", "4e", 0.4434, 0.5598, 0.638], ["H", "4e", 0.3278, 0.5178, 0.4792], ["S", "4e", 0.057, 0.6357, 0.184], ["S", "4e", 0.4944, 0.2058, 0.5977], ["O", "4e", 0.069, 0.7398, 0.5877], ["O", "4e", 0.0857, 0.707, 0.324], ["O", "4e", 0.0957, 0.0677, 0.3883], ["O", "4e", 0.1678, 0.5112, 0.2041], ["O", "4e", 0.342, 0.5834, 0.5619], ["O", "4e", 0.3784, 0.6202, 0.9016], ["O", "4e", 0.4048, 0.0901, 0.6302], ["O", "4e", 0.4027, 0.2119, 0.9593], ["O", "4e", 0.4447, 0.677, 0.2795]], "relaxed_in": "r²SCAN", "starting_structure": "a measured one from the Crystallography Open Database"}, "values": {"sites": {"Gd": {"isomer_shift_mm_per_s": 0.61, "quadrupole_coupling_mm_per_s": -1.8, "Vzz_1e21_V_per_m2": -4.08, "asymmetry": 0.88, "Vzz_axis": "at 59° to its shortest bond (to O)"}}}, "ground_state": {"method": "r²SCAN", "program": "dft", "energy_above_hull_meV_per_atom": 0, "magnetic_order": "ferromagnetic", "kind_of_order_is_decided_in_this_method": false}, "notes_on_the_results": {"notes": ["No hyperfine field is given, since in our tests at Eu and Gd its contact part was 3 to 8 times the whole measured field.", "The remaining notes are on the crystal's structure and ground state.", "The magnetic order is undecided, since the lowest states are too close to rank with confidence."]}, "run_times": {"this_property": ["r²SCAN single point with electric field gradients (60 atoms, 60 k-points, spin-polarised): 5.4 min on 16 vCPUs (Intel Xeon)."]}}